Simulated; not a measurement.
{"formula": "Zr2Ru12Si7", "space_group": "P-6", "property": "plasma frequency and Fermi velocity", "method": {"name": "r²SCAN", "program": "The DFT code and BoltzTraP2 26.3.1", "known_error": "In our tests on 28 metals, its plasma frequencies missed the measured ones by 13% in the median and were mostly too high, most of all in the magnets Fe and FeSn, at 1.7 and 2.6 times the measured."}, "notes": ["BoltzTraP2 interpolated the bands from 578 irreducible k-points. The sums over the Fermi surface are at 300 K, without spin–orbit coupling. The plasma frequency is Drude's, unscreened. All electrons are taken to have one mean free path λ, which isn't calculated. Correlations that make electrons heavier are left out."], "structure": {"cell": {"a": 9.446, "c": 3.887}, "sites": [["Zr", "1a", 0, 0, 0], ["Zr", "1d", "1/3", "2/3", 0.5], ["Ru", "3j", 0.0967, 0.3943, 0], ["Ru", "3j", 0.3872, 0.2107, 0], ["Ru", "3k", 0.0503, 0.7699, 0.5], ["Ru", "3k", 0.5548, 0.1223, 0.5], ["Si", "1e", "2/3", "1/3", 0], ["Si", "3j", 0.081, 0.6293, 0], ["Si", "3k", 0.2656, 0.0429, 0.5]], "relaxed_in": "r²SCAN", "starting_structure": "a calculated one from the Alexandria database"}, "values": {"plasma_frequency_eV": 2.0, "rms_fermi_velocity_1e5_m_per_s": 1.76, "resistivity_times_mean_free_path_1e-16_ohm_m2": 23.6, "lowest_plasma_frequency_eV": 1.04, "highest_plasma_frequency_eV": 3.14, "resistivity_times_mean_free_path_along_best_axis_1e-16_ohm_m2": 10.3, "resistivity_times_mean_free_path_along_worst_axis_1e-16_ohm_m2": 67.7}, "ground_state": {"method": "r²SCAN", "program": "dft", "energy_above_hull_meV_per_atom": 70, "magnetic_order": "none"}, "notes_on_the_results": {"notes": ["The plasma frequency is 1.04 eV in the ab plane and 3.14 along c, with a root mean square of 2.00. On their own k-mesh, these sums have 0.71 states per eV and atom at the Fermi level.", "The resistivity times λ is 67.7 × 10⁻¹⁶ Ω m² in the ab plane and 10.3 along c, with a harmonic mean of 23.6."]}, "run_times": {"this_property": ["r²SCAN single point with band energies, 7 runs (21 atoms, 250 k-points): from 18 s (bands at 35 k-points) to 2.5 min (bands at 320 k-points) on 16 vCPUs, summing to 7.8 min.", "BoltzTraP2, band interpolation and Boltzmann transport, 4 runs (21 atoms, 12 bands): from 4 s (35 irreducible k-points) to 8 s (578 irreducible k-points) on 4 vCPUs (AMD EPYC), summing to 23 s.", "Together these used 2.1 vCPU-hours."]}}